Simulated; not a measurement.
{"series": "added F (1/4 for each (1×1) cell), on bare fcc (110) faces of the class: metal", "what_changes": "the material, and with it the slab's cell and thickness", "about": "These values are gathered from the members' own records, and the series may have further members that aren't given here. A pair of members is compared in the methods that have both. The methods disagree on it if two put it in opposite orders, each by more than any stated margin, and it's otherwise too close to tell if one is within that margin. Signs are counted likewise. A percentage is null where the mean size is within the margin. Agreement between methods doesn't show that they're right.", "quantities": [{"quantity": "the mean energy of 1/2 F₂(g) → F(surface), in eV", "methods_and_checks": ["r²SCAN+rVV10, on the lowest structures that a search on learned potentials and DFT's relaxations found. A mean or a change counts from the starting surface. RPBE and rev-vdW-DF2 are single points on the r²SCAN+rVV10 structures and lattice, and of those only rev-vdW-DF2 has dispersion. The cell keeps the untreated lattice, so a modified layer can be strained. Energies have no zero-point, thermal or spin–orbit terms, and none is a barrier. Against measurements, r²SCAN+rVV10 overbound atoms on metals by a mean 12% of their bonds (28% for halogens), where RPBE erred by 5%, and its shifts of levels were off by 38%. Both missed our marks."], "members": [{"member": "bare Al(110), at 2.2 per nm²", "note": "The added atoms lie on the surface, and break none of its back bonds.", "r²SCAN+rVV10": -4.54, "RPBE": -4.13, "rev-vdW-DF2": -4.32}, {"member": "bare Cu(110), at 2.8 per nm²", "note": "The added atoms lie on the surface, and break none of its back bonds.", "r²SCAN+rVV10": -3.46, "RPBE": -2.87, "rev-vdW-DF2": -3.14}], "agreement": {"margin": 0.03, "all methods": {"on_each_member's_sign": {"agree": 2, "disagree": 0}, "on_each_pair's_order": {"agree": 1, "disagree": 0}}, "RPBE against r²SCAN+rVV10": {"on_each_member's_sign": {"agree": 2, "disagree": 0}, "on_each_pair's_order": {"agree": 1, "disagree": 0}, "mean_difference": 0.5, "mean_absolute_difference_as_percent_of_the_mean_size": 12.5, "mean_absolute_difference_in_changes_between_members_as_percent_of_their_mean_size": 16.7}, "rev-vdW-DF2 against r²SCAN+rVV10": {"on_each_member's_sign": {"agree": 2, "disagree": 0}, "on_each_pair's_order": {"agree": 1, "disagree": 0}, "mean_difference": 0.27, "mean_absolute_difference_as_percent_of_the_mean_size": 6.7, "mean_absolute_difference_in_changes_between_members_as_percent_of_their_mean_size": 9.3}}}, {"quantity": "the change of the work function, in eV", "methods_and_checks": ["r²SCAN+rVV10, on the lowest structures that a search on learned potentials and DFT's relaxations found. A mean or a change counts from the starting surface. RPBE and rev-vdW-DF2 are single points on the r²SCAN+rVV10 structures and lattice, and of those only rev-vdW-DF2 has dispersion. The cell keeps the untreated lattice, so a modified layer can be strained. Energies have no zero-point, thermal or spin–orbit terms, and none is a barrier. Against measurements, r²SCAN+rVV10 overbound atoms on metals by a mean 12% of their bonds (28% for halogens), where RPBE erred by 5%, and its shifts of levels were off by 38%. Both missed our marks."], "members": [{"member": "bare Al(110), at 2.2 per nm²", "r²SCAN+rVV10": 1.0, "RPBE": 0.98, "rev-vdW-DF2": 0.98}, {"member": "bare Cu(110), at 2.8 per nm²", "r²SCAN+rVV10": 0.98, "RPBE": 0.96, "rev-vdW-DF2": 0.95}], "agreement": {"margin": 0.03, "all methods": {"on_each_member's_sign": {"agree": 2, "disagree": 0}, "on_each_pair's_order": {"agree": 0, "disagree": 0, "too_close_to_tell": 1}}, "RPBE against r²SCAN+rVV10": {"on_each_member's_sign": {"agree": 2, "disagree": 0}, "on_each_pair's_order": {"agree": 0, "disagree": 0, "too_close_to_tell": 1}, "mean_difference": -0.02, "mean_absolute_difference_as_percent_of_the_mean_size": 2.0, "mean_absolute_difference_in_changes_between_members_as_percent_of_their_mean_size": null}, "rev-vdW-DF2 against r²SCAN+rVV10": {"on_each_member's_sign": {"agree": 2, "disagree": 0}, "on_each_pair's_order": {"agree": 0, "disagree": 0, "too_close_to_tell": 1}, "mean_difference": -0.025, "mean_absolute_difference_as_percent_of_the_mean_size": 2.5, "mean_absolute_difference_in_changes_between_members_as_percent_of_their_mean_size": null}}}]}